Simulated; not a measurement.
{"formula": "InPO4·2H2O", "space_group": "P2_1/c", "property": "surface energy and band edges", "of": {"face": "(1 1 -1)", "termination": "half a plane of H, with H (out of O2H) at 0.45 Å, 2 O (out of O2H) at 0.71 Å, half a plane of H at 1.11 Å and 3 O at 1.27 Å beneath it as cut"}, "method": {"name": "r²SCAN on a slab, with HSE06 for the band edges that are marked so", "program": "dft", "known_error": "In our tests on ten faces, ionisation energies were on average 0.4 eV off in HSE06 and 0.8 in r²SCAN, and up to 1.1 and 1.7 too low (MgO), and seven faces' affinities 0.3 and 0.4 eV off on average, and up to 0.9 and 1.2; the surface energy is untested."}, "notes": ["The band edges are the crystal's own, and leave out the face's states in the gap.", "The cut isn't flat, but goes round some atoms.", "The cut breaks 3.9 In–O (2.14 to 2.15 Å) bonds per nm², besides 5.8 H···O (1.68 to 1.73 Å) hydrogen bonds, for the two new faces together.", "The slab is bare and stoichiometric. A learned potential (PET-OMat) chose its cut and starting positions, from which r²SCAN relaxed it, with its middle held. A reconstruction may have been missed.", "The remaining notes are on the crystal's structure and ground state.", "The gap in r²SCAN is typically 20 to 30% too narrow, by our tests."], "caution": "Some of these results are doubtful; see the notes after them.", "values": {"surface_energy_J_per_m2": 0.49, "ionisation_energy_eV": 7.94, "electron_affinity_eV": 3.13, "ionisation_energy_hse06_eV": 8.83, "electron_affinity_hse06_eV": 2.79, "gap_at_face_eV": 3.75, "filled_surface_states_above_valence_top_eV": 0.91, "empty_surface_states_below_conduction_bottom_eV": 0.16, "tensile_surface_stress_averaged_over_directions_N_per_m": 1.0, "outer_atoms_move_out_from_slab_middle_A": {"H": -0.44}}, "structure": {"cell": {"a": 5.385, "b": 10.391, "c": 10.084, "beta": 118.81}, "sites": [["In", "4e", 0.1229, 0.1714, 0.2111], ["H", "4e", 0.0869, 0.0394, 0.7419], ["H", "4e", 0.3751, 0.1546, 0.5288], ["H", "4e", 0.3589, 0.5466, 0.2891], ["H", "4e", 0.4035, 0.6857, 0.0258], ["P", "4e", 0.2676, 0.6431, 0.6742], ["O", "4e", 0.06, 0.6666, 0.7362], ["O", "4e", 0.161, 0.7091, 0.5193], ["O", "4e", 0.1506, 0.5501, 0.2402], ["O", "4e", 0.2961, 0.4966, 0.66], ["O", "4e", 0.42, 0.1377, 0.447], ["O", "4e", 0.4413, 0.2011, 0.7146]], "relaxed_in": "r²SCAN", "starting_structure": "a measured one from the Crystallography Open Database", "slab": {"atoms": 240, "thickness_A": 23.9, "surface_cell": {"a": 8.85, "b": 11.7, "gamma": 91.6}}}, "ground_state": {"method": "r²SCAN", "program": "dft", "energy_above_hull_meV_per_atom": 0, "magnetic_order": "none"}, "notes_on_the_results": {"notes": ["Relaxing moves H atoms by up to 1.2 Å, so the values are of a face that has rearranged, and may no longer end as it was cut.", "The remaining notes are on the crystal's structure and ground state.", "The crystal's relaxation moved far from the starting structure."]}, "run_times": {"this_property": ["The learned potential PET-OMat, first guess at the structure, which DFT may not use (48 atoms): 11 s on 4 vCPUs (Intel Xeon).", "The learned potential PET-OMat, screening and relaxations of candidate slabs, 5 runs: from 15 s (at most 128 atoms) to 18 min (at most 200 atoms, 10 faces) on 16 vCPUs, summing to 36 min.", "r²SCAN relaxation in a fixed cell, 6 runs (cell with vacuum): from 17 s (48 atoms, 6 k-points, 8 steps) to 2.8 min (240 atoms, 4 k-points, 9 steps) on 16 vCPUs (AMD EPYC), summing to 6.4 min.", "r²SCAN single point, 12 runs: from 8 s (48 atoms, 6 k-points, cell with vacuum) to 92 s (240 atoms, 6 k-points, cell with vacuum) on 16 vCPUs, summing to 5.6 min.", "r²SCAN single point with band energies, 3 runs (cell with vacuum): from 45 s (96 atoms, 12 k-points, bands at 29 k-points) to 2.8 min (240 atoms, 6 k-points, bands at 17 k-points) on 16 vCPUs (AMD EPYC), summing to 5.0 min.", "r²SCAN single point with band energies, 2 runs (48 atoms, bands at 1 k-point): 16 s (16 k-points) and 17 s (12 k-points) on 4 vCPUs (AMD EPYC).", "HSE06 single point, 4 runs: from 18 s (48 atoms, 12 k-points) to 2.4 min (144 atoms, 4 k-points, cell with vacuum) on 16 vCPUs (AMD EPYC), summing to 5.4 min.", "Together these used 16 vCPU-hours.", "These runs were for 3 cuts of its faces together."]}}